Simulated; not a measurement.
{"formula": "Na2Hf(OH)6", "space_group": "R-3", "property": "refractive index and optical absorption", "method": {"name": "r²SCAN+rVV10 by independent particles, moved to HSE06's gap, without excitons, local fields, phonons or spin–orbit coupling", "program": "dft", "known_error": "In our tests on 54 crystals with direct gaps over 1.2 eV, it missed the refractive index measured below the gap by 3% on average, while Abbe numbers were about a quarter too high, and absorption near the edge was often only half the measured."}, "notes": ["Local fields would lower the index and the absorption most for light polarised perpendicular to its layers. In our tests on four layered semiconductors, that index less the one within the layers was 0.2 to 0.6 too high, so a large birefringence may be half the real one, and a small one many times too small or of the wrong sign.", "The onsets share the error of HSE06's gap. In our tests on 19 crystals other than halides to which it gave over 6 eV, HSE06 missed the measured gap, mostly an edge of absorption, by 0.65 eV on average, and was usually too narrow.", "The remaining notes are on the crystal's structure and ground state.", "The gap in r²SCAN+rVV10 is typically 20 to 30% too narrow, by our tests."], "structure": {"cell": {"a": 5.913, "c": 14.005}, "sites": [["Na", "6c", 0, 0, 0.332], ["Hf", "3a", 0, 0, 0], ["O", "18f", 0.0037, 0.2966, 0.0819], ["H", "18f", -0.0266, 0.7034, 0.8499]], "relaxed_in": "r²SCAN+rVV10", "starting_structure": "a measured one from the Crystallography Open Database"}, "values": {"refractive_index_at_long_wavelengths": 1.6, "electronic_permittivity": 2.57, "refractive_index_at_589_nm": 1.62, "refractive_index_at_589_nm_by_polarisation": {"across c": 1.61, "along c": 1.63}, "birefringence_at_long_wavelengths": 0.016, "birefringence_at_589_nm": 0.012, "abbe_number": 57, "onset_of_direct_absorption_at_1_per_μm_eV": 6.57, "onset_above_band_gap_eV": 0.03, "onset_of_direct_absorption_at_10_per_μm_eV": 7.52, "direct_absorption_at_589_nm_per_μm": 0, "efficiency_of_an_ideal_solar_cell_0.5_μm_thick_by_direct_absorption_percent": 0.0}, "ground_state": {"method": "r²SCAN+rVV10", "program": "dft", "energy_above_hull_meV_per_atom": 11, "magnetic_order": "none"}, "notes_on_the_results": {"notes": ["Every transition is moved up by 1.22 eV, which makes the least direct gap 6.56 eV, as in HSE06. The band gap in HSE06 is 6.54 eV, and without phonons nothing is absorbed between the two.", "The transition across r²SCAN+rVV10's least direct gap, at Γ, is allowed: its Kane energy 2|p|²/m is 5.08 eV, as a mean over polarisations (7.6 across c and 0.00 along c). That is summed over the 2 transitions within about 0.03 eV of the lowest.", "Some polarisation reaches 1 per μm at 6.56 eV, and at 7.49 eV all of them do, a spread of 0.92 eV. By axis, it is first reached at 6.56 eV across c and 7.49 eV along c.", "Up to 14 eV, the mean ε₂, smoothed, has peaks of 3.9 at 8.5 eV and 2.4 at 12.2 eV."]}, "run_times": {"this_property": ["HSE06 single point with band energies (15 atoms, 50 k-points, bands at 4 k-points): 10 s on 16 vCPUs (Intel Xeon).", "r²SCAN+rVV10 single point with independent-particle optics, 2 runs (15 atoms, 5×5×5 k-mesh): 12 s (1 k-point for the optics, 30 empty bands) and 3.2 min (41 empty bands) on 4 vCPUs (AMD EPYC).", "Together these used 16 vCPU-minutes."]}}